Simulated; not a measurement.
{"step": "SiH3Cl* → SiH2Cl* + H*", "covered_by": "O*, 23 in the cell, or 17.0 a nm²", "face": "Mo₃Si(110)", "about": "Part of a network of reactions for the thermal atomic layer deposition of Mo3Si on itself. The slab was cut from the crystal at rev-vdW-DF2's lattice (a = 4.891 Å), and is 6.7 Å thick, with its lowest 44% of atoms held and Si outermost. In rev-vdW-DF2 it had the lowest surface energy of 15 endings of 5 low-index faces that aren't polar, each in its smallest cell, at chemical potentials midway between those of the film's equilibria with its two neighbouring solids. In rev-vdW-DF2's tests of this slab with Cl, CO and an adatom, a finer k-mesh than the energies' moved an energy of adsorption by up to 0.008 eV (0.5%), a wider cell (where the site was the same) by 0.005 eV (0.3%), and more held layers by 0.05 eV (3.1%), where the percentages are of those energies' mean size.", "method": "Plane-wave PAW DFT in our DFT code. rev-vdW-DF2 made the structures and vibrations, from starts that learned potentials proposed, and r²SCAN+rVV10, optB88-vdW and RPBE are single points on those structures. optB88-vdW is close kin to rev-vdW-DF2, so their agreement shows little. RPBE has no dispersion, so it binds large fragments too weakly, to the slab and to each other. A star marks what is adsorbed. Energies are electronic, with no zero-point energy unless they say so. PET-MAD ran with D3 dispersion. The slab is Mo48Si24, with its lowest 32 atoms held, in a cell of 1.35 nm² by 25 Å, with a dipole correction. Its k-mesh is 2×2 shifted for structures and 3×3 shifted for energies, which are extrapolated from a Gaussian smearing of 0.2 eV. Each energy had a search for lower electronic states. rev-vdW-DF2's also tested for a magnet, and the other methods have spin only where it found one. In a bond or a structure the slab's atoms are marked (s) and the layer's (l), and z is from the slab's highest atom under the layer alone. Atoms count as bonded within 1.22 times the sum of their covalent radii plus 0.1 Å, and hollows of different stacking aren't told apart. Wavenumbers are with the slab held still, so by the reduced mass the stretch of a bond to one of its atoms is too low, by up to about half where that atom is much the lighter. The layer is held still too, so the stretch of a heavy atom's bond to one of its light atoms can be several times too low. The layer's copies are spectators, and whatever the equation names is added to them. Every structure has that same count, which stay whole on the slab but are arranged anew, and its energy is taken against the layer alone, as its own search arranged it, which needn't be the lowest way. What is added can squeeze the spectators into the rest of a small cell, which can cost more than on a wide face at this coverage. Only a metal atom that is added, bare or in a complex, may bond to spectators, and not if one of its ligands is their like. Any other bond to one counts as another species, and so as another step. Whether such a layer would form, or last at a process's temperature, isn't tested here. Each reactant and product is at its lowest found, in a cell of its own with the whole layer. But SiH3Cl* was sought by landing the free molecule, so a lower form may lie behind a barrier. A path may pass through such a form, and the values still count from the given one.", "the_layer_alone_in_rev-vdW-DF2": {"copies_by_their_bonds": {"O to 2 Mo and 1 Si": 15, "O to 1 Mo and 1 Si": 3, "O to 2 Si": 2, "O to 1 Mo and 2 Si": 1, "O to 4 Mo and 1 Si": 1, "O to 3 Mo and 1 Si": 1}, "copies_under_a_slab_atom": 3, "it_rebuilds_the_face": "It moves atoms of the slab by up to about 1.2 Å."}, "search": "The learned potential PET-MAD began 36 scans and 80 guesses with the bonds half made, tried tops in 144 further arrangements of the spectators, and refined the lowest. DFT tried 2 of its lowest paths, and a lower one may exist. Moves between sites, of the spectators too, are taken to be faster than the step.", "known_errors": ["Against 15 barriers of small molecules on Ru, Rh, Ir and NiAl, derived from measurements (three are those of functionals that match molecular beams, one of them RPBE), the mean absolute error was 0.41 eV (46% of the mean size) in rev-vdW-DF2, 0.50 (55%) in r²SCAN+rVV10, 0.35 (39%) in optB88-vdW and 0.16 (18%) in RPBE. On average rev-vdW-DF2 put the 7 from the gas 0.56 eV (77%) too low, the 5 splittings on the surface 0.29 eV (31%) too low and the 3 recombinations 0.28 eV (22%) too high. In rev-vdW-DF2, 29 differences between them of over 0.2 eV (0.87 on average) were 58% off, and 86% had the right sign. So rev-vdW-DF2 missed our pass mark (0.2 eV and 25%, with differences under 50% off and 85% right in sign). RPBE met it. Trends between faces are barely tested. No measured case had a halogen, a precursor or a large ligand, or was on Mo or a silicide.", "That check is of clean faces. Among spectators only two values were checked, water's binding among O on Ru and CO's barrier to burning among O on Rh (with 0.44 of a layer, against the measured 0.5), and the mean absolute error was 0.18 eV (20% of the mean size) in rev-vdW-DF2, 0.33 (37%) in r²SCAN+rVV10, 0.18 (21%) in optB88-vdW and 0.27 (30%) in RPBE. These are too few for a pass.", "A lower arrangement may exist. A fragment that is no step's reactant has seldom had such a start.", "Of 161 random states and tops on covered faces, a search twice as long from another seed found one lower by over 0.1 eV for 29 (18%), by 1.12 eV at most, and only a higher one for 25. It found one for 1 of the 2 that had none.", "In 14 random cases with no spin in the narrower cells, VASP's r²SCAN+rVV10 gave the saddles' heights over their two ends within 0.008 eV of this program's on average (1.0% of their mean size), and 0.04 eV at worst."], "outcome": "On the lowest proposed path DFT couldn't converge this step's saddle, so the barrier is only an estimate, which may be too high or too low. The top is no stationary point: DFT relaxed it with its reacting coordinates held where PET-MAD's path was highest, and with springs on any other bond within the adsorbate that was about to part. Its distances from the slab were held too, as a first relaxation slid away from that point or was otherwise unsound. ", "top_above_the_free_molecule_eV": {"clean": {"rev-vdW-DF2": -1.4, "r²SCAN+rVV10": -1.48, "optB88-vdW": -1.26, "RPBE": -0.73}}, "top_above_the_products_eV": {"clean": {"rev-vdW-DF2": -0.09, "r²SCAN+rVV10": -0.11, "optB88-vdW": -0.1, "RPBE": -0.13}}, "in_rev-vdW-DF2": {"apart": {"H*": "H to 1 Si", "SiH2Cl*": "Si to 1 Si; Cl to 1 Si"}, "at_the_top": {"bonds_to_the_slab_Å": {"Si1–Si(s)": [2.37], "H3–Si(s)": [1.66]}, "own_bonds_Å": {"Si1–H2": 1.49, "Si1–H3": 1.78, "Si1–H4": 1.48, "Si1–Cl5": 2.1}, "bader_charge_e": -0.21, "bader_charges_e": {"Si1": 2.28, "H2": -0.6, "H3": -0.58, "H4": -0.61, "Cl5": -0.71}, "work_function_eV": {"the_layer_alone": 6.03, "with_it": 6.32}, "wavenumbers_cm-1": "19 60 78 102 261 460 474 706 715 754 837 929 1451 2154 2199", "to_the_nearest_spectators_Å": ["Si1–O(l) 2.66", "H3–O(l) 2.84", "Si1–O(l) 3.18"], "structure_Å": "Si1 0.00 0.00 1.98; H2 1.25 -0.54 2.58; H3 0.48 -1.29 0.85; H4 -1.25 -0.68 2.42; Cl5 -0.02 1.94 2.78; Si(s) 0.07 0.73 -0.27; Si(s) -0.05 -2.32 -0.34; O(l) 1.69 0.81 0.09; O(l) 0.25 -3.93 -0.17; O(l) -1.58 -2.10 0.19"}}, "notes": ["In rev-vdW-DF2 the reactant's state has a rearranged layer and slab, which by themselves lie 1.89 eV below those against which the top is taken. The path wasn't joined to it, so no energy or rate is taken from that state.", "Where a top lies below the reactants or the products, the barrier is only the rise to the higher of those."], "notes_on_the_results": {"doubts": ["SiH2Cl*, with the layer, moves an atom of the slab by about 1.26 Å, so it doesn't simply lie on the face as that was cut.", "The top, with the layer, moves an atom of the slab by about 1.67 Å, so it doesn't simply lie on the face as that was cut."]}, "run_times": ["a search for a fragment's layers with the learned potential PET-MAD (104 atoms): 3,660 s on 16 vCPUs (AMD EPYC).", "anneals by molecular dynamics, and relaxations with a learned potential, and not DFT (95 atoms): 125 s on one shared H100.", "relaxations with a learned potential, and not DFT (95 atoms): 3 s on one shared H100.", "rev-vdW-DF2 relaxation of a slab in our DFT code, 5 runs (95 atoms): 105 to 155 s each on 16 vCPUs (AMD EPYC, Intel Xeon).", "rev-vdW-DF2 single point on a slab in our DFT code, with a search for lower electronic states, 4 runs (95 to 100 atoms): 63 to 1,166 s each on 16 vCPUs (AMD EPYC, Intel Xeon).", "a search for a fragment's poses with the learned potential PET-MAD (77 atoms): 253 s on 16 vCPUs (AMD EPYC).", "a search for a step's saddles with the learned potential PET-MAD, 2 runs (77 to 100 atoms): 780 to 4,355 s each on 16 vCPUs (AMD EPYC).", "a search for a fragment's poses among spectators with the learned potential PET-MAD (100 atoms): 1,604 s on 16 vCPUs (AMD EPYC).", "rev-vdW-DF2 search for a saddle and its ends in our DFT code, with the learned potential PET-MAD choosing the steps, 2 runs (100 atoms): 2,929 to 5,304 s each on 16 vCPUs (AMD EPYC, Intel Xeon).", "r²SCAN+rVV10 single point on a slab in our DFT code, with a search for lower electronic states, 2 runs (95 to 100 atoms): 515 to 768 s each on 16 vCPUs (Intel Xeon).", "optB88-vdW single point on a slab in our DFT code, with a search for lower electronic states, 2 runs (95 to 100 atoms): 69 to 95 s each on 16 vCPUs (AMD EPYC, Intel Xeon).", "RPBE single point on a slab in our DFT code, with a search for lower electronic states, 2 runs (95 to 100 atoms): 66 to 204 s each on 16 vCPUs (Intel Xeon).", "rev-vdW-DF2 relaxation of a held top in our DFT code, with the learned potential PET-MAD choosing the steps (100 atoms): 409 s on 16 vCPUs (AMD EPYC).", "rev-vdW-DF2 force constants of an adsorbate by finite differences in our DFT code (100 atoms): 708 s on 16 vCPUs (Intel Xeon)."]}